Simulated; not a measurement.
{"formula": "Mg2TiO4", "space_group": "P4_122", "property": "point defect", "of": {"defect": "Ti vacancy"}, "method": {"name": "r²SCAN supercell at one k-point, searched from several starting structures in PBEsol, corrected for its size, and set against HSE06's band edges", "program": "VASP 6.6.1, with our DFT code for the band edges and the permittivity, our DFT code for the search for higher spins, and pydefect 0.10.1 for the correction", "known_error": "This sort of defect wasn't checked systematically, but donors' levels deeper than 0.1 eV were 0.4 eV from measured ones on average, and anion vacancies' 0.6 eV; formation energies were 0.5 eV off for Schottky and Frenkel pairs, nearly all in halides, and a like calculation of neutral oxygen vacancies was 0.8 eV off."}, "notes": ["Charges from +4 to −4 were calculated, in a supercell of 112 atoms whose images lie 11.9 Å apart. There, at one mean-value k-point, away from Γ, VASP relaxed 80 defect structures with PBEsol, and then, with r²SCAN, the best at each charge that the defect held. A relaxation stops, often at its first step in the second functional, once it is predicted to gain under 4 meV more in the first or 8 meV in the second, and that gain is counted. One that runs out of steps may have up to 50 meV left. The size correction (after Kumagai and Oba) uses a static permittivity of 13.0 to 18.7 by axis.", "At a charge of −2 or above, the vacancy's holes can bond the anions around it in many ways. So further starting structures brought those anions together, or moved one towards the empty site. The most promising new structures, if any, were also relaxed in r²SCAN, and count where it finds them clearly lower. A still lower one isn't ruled out.", "The remaining notes are on the crystal's structure and ground state.", "In a wide-gap oxide of Ti, V, Nb, Ta, Mo or W, the gap in r²SCAN is typically 0 to 15% below the measured edge of absorption, by our tests."], "caution": "Some of these results are doubtful; see the notes after them.", "values": {"host_band_gap_eV": 5.23, "stable_charges": null, "transition_levels": [{"charges": "+2/+1", "above_valence_band_eV": 0.86, "below_conduction_band_eV": 4.37}, {"charges": "+1/0", "above_valence_band_eV": 1.48, "below_conduction_band_eV": 3.75}, {"charges": "0/-1", "above_valence_band_eV": 1.99, "below_conduction_band_eV": 3.24}, {"charges": "-1/-2", "above_valence_band_eV": 2.07, "below_conduction_band_eV": 3.16}, {"charges": "-2/-3", "above_valence_band_eV": 2.6, "below_conduction_band_eV": 2.63}, {"charges": "-3/-4", "above_valence_band_eV": null, "below_conduction_band_eV": null}], "formation_energy_with_fermi_level_at_valence_band_top_eV": {"+2": 4.57, "+1": 5.43, "0": 6.92, "-1": 8.91, "-2": null, "-3": null, "-4": null}, "formation_energy_with_fermi_level_in_mid_gap_eV": null, "growth_for_these_energies": {"favours_the_defect": "most", "chemical_potentials_from_elements_at_0_K_eV": {"Ti": -8.06}, "in_equilibrium_with": ["the phases into which the crystal would decompose, in its place", "O₂ gas at 1000 K and 1 bar", "solid MgO from the Materials Project", "solid MgTiO₃ from the Materials Project"]}, "opposite_growth": {"chemical_potentials_from_elements_at_0_K_eV": {"Ti": -0.96}, "in_equilibrium_with": ["the phases into which the crystal would decompose, in its place", "solid MgO from the Materials Project", "solid MgTiO₃ from the Materials Project", "solid TiO from the Materials Project"], "adds_to_formation_energy_eV": 7.1}, "unpaired_electrons": {"+2": 2, "+1": 1, "0": 0, "-1": 1, "-2": null, "-3": null, "-4": null}}, "structure": {"cell": {"a": 5.978, "c": 8.396}, "sites": [["Mg", "4a", 0, 0.2485, 0], ["Mg", "4c", 0.2521, 0.2521, 0.375], ["Ti", "4b", 0.5, 0.2365, 0], ["O", "8d", 0.0266, 0.2627, 0.7523], ["O", "8d", 0.2607, 0.4831, 0.9834]], "relaxed_in": "r²SCAN", "starting_structure": "a calculated one from the Materials Cloud three-dimensional crystals database, as copied in the data set Massive Atomic Diversity"}, "ground_state": {"method": "r²SCAN", "program": "our DFT code", "energy_above_hull_meV_per_atom": 5, "magnetic_order": "none"}, "notes_on_the_results": {"notes": ["Aligned by the mean electrostatic potential, HSE06's valence-band top lies 0.74 eV below r²SCAN's, and its conduction-band bottom 0.54 eV above r²SCAN's, whose gap is 3.95 eV with the supercell's settings. Unless it is said below, a deep level stays put while those edges move, so its depth changes by that edge's shift.", "At a charge of −4, its 6 nearest O (at first 1.89 to 2.06 Å away) move about 0.3 Å outwards. At a charge of −3, with one unpaired electron and 88% of the atoms' spin on two O, its 6 nearest O (at first 1.89 to 2.06 Å away) move about 0.25 Å outwards. At a charge of −2, with two unpaired electrons and 81% of the atoms' spin on two O, its 6 nearest O (at first 1.89 to 2.06 Å away) move about 0.25 Å outwards. At a charge of −1, with one unpaired electron and 90% of the atoms' spin on two O, its 6 nearest O (at first 1.89 to 2.06 Å away) move by up to 0.3 Å outwards and 0.2 Å inwards, and two O have formed a bond of 1.34 Å. At a charge of 0, one O atom nearby moves 1.7 Å, into the empty site, and then has 2 O at 1.46 to 1.50 Å.", "These energies put the crystal 5 meV per atom above its competing phases of other formulas, which is within the functional's error, so it is taken as level with them, which narrows the chemical potentials' range or fixes them.", "Where a closed shell's last filled and first empty orbitals lay close in energy and were at least partly localised, our DFT code relaxed it in r²SCAN both without spin and as a triplet. For the charge of +2, where they lay 0.36 eV apart, the triplet was then relaxed in VASP too, and there it lies 0.33 eV lower than the closed shell, and so takes its place. No state with opposed spins and no net moment was sought.", "This method gives each carrier all of its band edge's move from r²SCAN to HSE06, or none of it, though a carrier may really take a part. Carriers that several atoms near the defect share are given none, which may leave the calculated state too low at a charge of +4, +3, +2, +1, −1 and −2. So the energy at a charge of +3 turns on that, and isn't settled.", "At a charge of +4, but for the move of the valence-band top to HSE06's, holes are bound hardly more deeply than in the perfect crystal, if at all, and may lie on the host. So that charge isn't counted. With the Fermi level at the conduction-band bottom, Mg on Ti's site and a distant vacancy of Mg together seem to cost less, so there this vacancy may turn into such a pair. Whether a charge more positive than +2 is stable isn't known, since that turns on an energy that this method can't give.", "These numbers aren't settled, and are only for information. With the Fermi level at the valence-band top, the formation energy came out at 4.26 eV at a charge of +4 and 4.56 eV at +3. Counted from the valence-band top, the runs put the level (+4/+2) at 0.16 eV.", "O₂ is taken as no richer than at 1000 K and 1 bar, and all else is at 0 K. With the Fermi level near enough to the conduction-band bottom its energy is below zero, so it would form until it had pushed the Fermi level back.", "The size correction reaches 2.7 eV, so the energy at a charge of −3 and −4 is less sure. By this method, the last hole at a charge of +2 is bound hardly more deeply, if at all, than one that traps itself in the perfect crystal, which gains 0.76 eV with its self-interaction avoided. So it may belong or pass to the host, and that charge may not be stable. The charge −1 is stable by only 0.04 eV, which is within this method's error, so it may not be stable at all. Its structure at a charge of +2 and +1 isn't described here, and may differ by bonds that are broken or made. Each charge's spin was chosen at a k-point that splits degenerate levels, and in PBEsol unless another came close there or a triplet was run as above, so a higher one may be the true one. Only the nearest neighbours are listed, so longer bonds may be left out. In such a compound of Ti, HSE06's gap may be too wide as well as too narrow, and the levels' depths err with it. The edges' error also passes into the formation energies of charged states, and of those with a shallow or localised carrier.", "Separate calculations, on this crystal or similar ones, suggest that, at a charge of −2, −3 or −4, the vacancy may have a lower structure than this search found, in which an atom of another element has left its own site for the empty one. So the values that this is estimated to change most aren't given, and others may be off by some tenths of an eV. The other values and notes are for the structures that were found, which may persist behind a barrier that wasn't calculated."]}, "run_times": {"this_property": ["Our DFT code, r²SCAN single point (28 atoms, 36 k-points): 13 s on 4 vCPUs (AMD EPYC).", "Our DFT code, HSE06 single point (28 atoms, 32 k-points): 52 s on 16 vCPUs (AMD EPYC).", "Our DFT code, r²SCAN single point with band energies (28 atoms, 64 k-points, bands at 4 k-points): 22 s on 4 vCPUs (AMD EPYC).", "Our DFT code, r²SCAN DFPT Γ-point phonons, permittivity and Born charges with their ground state (28 atoms, 36 k-points, further k-points of its own for the field's response): 76 s on 16 vCPUs (AMD EPYC).", "pydefect, finite-size charge corrections, 80 runs: 2 to 4 s each on 4 vCPUs, summing to 3.4 min.", "Our DFT code, r²SCAN relaxation of a supercell's atoms, to compare its spins, 2 runs (111 atoms, 1 k-point): 2.2 min (3 steps) and 6.7 min (spin-polarised, 6 steps) on 4 vCPUs (Intel Xeon).", "Its runs, timed or not, include those on the perfect crystal, and any on an element, but not those behind its hull of competing phases."]}}